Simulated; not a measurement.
{"formula": "Pt(NO3)2", "space_group": "P2_1/c", "property": "refractive index and optical absorption", "method": {"name": "r²SCAN+rVV10 by independent particles, moved to HSE06's gap, without excitons, local fields, phonons or spin–orbit coupling", "program": "dft", "known_error": "In our tests on 54 crystals with direct gaps over 1.2 eV, it missed the refractive index measured below the gap by 3% on average, while Abbe numbers were about a quarter too high, and absorption near the edge was often only half the measured."}, "notes": ["Local fields would lower the index and the absorption most for light polarised perpendicular to its layers. In our tests on four layered semiconductors, that index less the one within the layers was 0.2 to 0.6 too high, so a large birefringence may be half the real one, and a small one many times too small or of the wrong sign. If p, d or f levels of Pt form a band edge, spin–orbit coupling mixes them, which can brighten a weak or forbidden transition, though not one that parity forbids, and can shrink the spread between polarisations.", "If this gap lies between the filled and the empty d levels of Pt, excitations within that shell can absorb light far below it.", "The onsets share the error of HSE06's gap. We have no test on such crystals, and in our tests on nine compounds of Pd, Pt or Ir without moments, none an oxide, fluoride or chloride, HSE06 missed the measured gap by 0.3 eV on average, either way.", "Coordinates of k are in the reciprocal axes of the conventional cell.", "The remaining notes are on the crystal's structure and ground state.", "In our tests on compounds of Rh, Ir, Pd, Pt or Au with oxygen or a halogen, the gap in r²SCAN+rVV10 was typically 30 to 50% narrower than HSE06's, which may itself be too wide.", "With spin–orbit coupling a gap in r²SCAN+rVV10 is usually too narrow, so it needn't be nearer the real one than the gap without."], "caution": "Some of these results are doubtful; see the notes after them.", "structure": {"cell": {"a": 4.717, "b": 5.834, "c": 8.16, "beta": 107.43}, "sites": [["Pt", "2a", 0, 0, 0], ["N", "4e", 0.2938, 0.183, 0.3277], ["O", "4e", 0.038, 0.1906, 0.2107], ["O", "4e", 0.3242, 0.1911, 0.9606], ["O", "4e", 0.4989, 0.0682, 0.3169]], "relaxed_in": "r²SCAN+rVV10", "starting_structure": "a guess, made by putting other elements into another crystal's structure, and relaxing or resizing it with learned potentials"}, "values": {"refractive_index_at_long_wavelengths": 1.98, "electronic_permittivity": 3.9, "refractive_index_at_589_nm": 2.05, "refractive_index_at_589_nm_by_polarisation": {"along b": 1.96, "at 4° from a": 2.05, "nearly perpendicular to the ab plane": 2.13}, "birefringence_at_long_wavelengths": 0.151, "birefringence_at_589_nm": 0.171, "abbe_number": 17, "onset_of_direct_absorption_at_1_per_μm_eV": 3.88, "onset_above_band_gap_eV": 0.29, "onset_of_direct_absorption_at_10_per_μm_eV": 4.07, "direct_absorption_at_589_nm_per_μm": 0, "efficiency_of_an_ideal_solar_cell_0.5_μm_thick_by_direct_absorption_percent": 0.3}, "ground_state": {"method": "r²SCAN+rVV10", "program": "dft", "energy_above_hull_meV_per_atom": 80, "magnetic_order": "none"}, "notes_on_the_results": {"notes": ["Every transition is moved up by 1.23 eV, which makes the least direct gap 3.60 eV, as in HSE06. That is also its band gap, to within 0.02 eV.", "The transition across r²SCAN+rVV10's least direct gap, at the zone-boundary point k = (0.5, 0, 0), is forbidden or nearly so: its Kane energy 2|p|²/m is under 0.01 eV. The first transition at that point whose mean Kane energy is 1 eV or more lies 2.61 eV higher.", "Some polarisation reaches 1 per μm at 3.81 eV, and at 3.95 eV all of them do, a spread of 0.14 eV. The first polarisation lies along a and the last perpendicular to the ab plane, 90° apart.", "Up to 11 eV, the mean ε₂, smoothed by 0.1 eV, has 5 peaks, of which the lowest in energy and the most prominent are 5.9 at 4.6 eV, 4.7 at 6.4 eV, 5.0 at 7.3 eV and 3.6 at 8.2 eV.", "Spin–orbit coupling, which is left out, narrows the least direct gap by 0.17 eV, and may move the onsets by as much.", "The remaining notes are on the crystal's structure and ground state.", "Learned potentials relaxed some other structures of this formula and put them higher, and DFT didn't calculate them, so one may still be lower."]}, "run_times": {"this_property": ["HSE06 single point with band energies (18 atoms, 54 k-points, bands at 6 k-points): 28 s on 16 vCPUs (Intel Xeon).", "r²SCAN+rVV10 single point with independent-particle optics (18 atoms, 72 k-points, 123 bands, k·p interpolation between the k-points): 54 s on 4 vCPUs (AMD EPYC).", "r²SCAN+rVV10 single point with independent-particle optics (18 atoms, 72 k-points, 1 k-point for the optics, 35 empty bands): 24 s on 4 vCPUs (AMD EPYC).", "Together these used 13 vCPU-minutes."]}}